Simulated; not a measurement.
{"formula": "LiBa2Cu3Sb4", "space_group": "P-4m2", "property": "relaxed structure and formation energy", "method": {"name": "r²SCAN", "program": "dft", "known_error": "On compounds other than oxides and halides in our tests, it missed measured formation enthalpies by 0.06 eV per atom and volumes by 1.6% on average. Its competing phases and elements may have used any of our builds. Put on one zero, their energies agreed within 0.13 meV per atom in nine of ten, but about one magnetic run in fifty ended in another state."}, "notes": ["A learned potential took the relaxation's first steps, and DFT finished it. No distortion of lower symmetry was looked for, except any that an order of spins or orbitals brings, so the crystal may be unstable against one.", "The values with spin–orbit coupling rest on a further run, with no atom moved. All the others leave it out.", "The hull is built from a list of measured and predicted phases of these elements, in the same method. Most of those were relaxed by a learned potential and then loosely by DFT, which in a few left the potential's cell as it was.", "In our tests the cohesive energies of 22 transition metals missed by 0.4 eV per atom on average, and a compound carries its elements' errors in proportion.", "The states at the Fermi level are averaged over about 0.1 eV.", "A label such as Cu1 counts that element's sites, in the structure's order.", "The formation energy is relative to bcc Li, bcc Ba, fcc Cu and rhombohedral Sb.", "Our list of phases has no other structure of this formula, so none was compared."], "values": {"formation_energy_eV_per_atom": -0.651, "energy_above_hull_meV_per_atom": 0, "cohesive_energy_eV_per_atom": 3.4, "band_gap_eV": 0.0, "states_at_fermi_level_per_eV_per_atom": 0.35, "unenhanced_sommerfeld_coefficient_mJ_per_K2_per_mol_of_atoms": 0.84, "density_g_per_cm3": 6.59, "volume_Å3_per_atom": 24.16, "magnetic_order": "none", "formation_energy_with_spin_orbit_eV_per_atom": -0.652, "band_gap_with_spin_orbit_eV": 0.0, "states_at_fermi_level_with_spin_orbit_per_eV_per_atom": 0.36, "dimensions_of_bonding": 3, "is_polar": false, "nearest_neighbours_Å": {"Cu–Sb": 2.65, "Li–Sb": 2.76, "Li–Ba": 3.52}, "neighbours": {"Li": "4 Sb at 2.76 Å, 4 Cu at 3.34 Å and 4 Ba at 3.52 Å", "Ba": "2 Li at 3.52 Å, 6 Cu (2 at 3.52 and 4 at 3.64 Å) and 8 Sb (4 at 3.54 and 4 at 3.67 Å) [1 more Sb at 4.04 Å]", "Cu1": "4 Sb at 2.76 Å, 4 Li at 3.34 Å and 4 Ba at 3.52 Å", "Cu2": "5 Sb (1 at 2.65 and 4 at 2.72 Å) and 4 Ba at 3.64 Å", "Sb1 and Sb2": "4 Cu at 2.72 Å, 4 Sb at 3.34 Å and 4 Ba at 3.67 Å [distorted cuboctahedron]", "Sb3": "3 Cu (1 at 2.65 and 2 at 2.76 Å), 2 Li at 2.76 Å and 4 Ba at 3.54 Å [1 more Ba at 4.04 Å]"}, "lowest_mixture_of_other_formulas": [{"formula": "BaCu2Sb2", "space_group": "C2/m", "share_of_atoms": 0.75, "formation_energy_eV_per_atom": -0.549, "structure_is_by_analogy": true}, {"formula": "Li2BaSb2", "space_group": "I4/mmm", "share_of_atoms": 0.25, "formation_energy_eV_per_atom": -0.955, "structure_is_from": "OQMD"}], "energy_above_that_mixture_meV_per_atom": -1}, "structure": {"cell": {"a": 4.719, "c": 10.852}, "sites": [["Li", "1a", 0, 0, 0], ["Ba", "2g", 0, 0.5, 0.241], ["Cu", "1b", 0.5, 0.5, 0], ["Cu", "2g", 0, 0.5, 0.6247], ["Sb", "1c", 0.5, 0.5, 0.5], ["Sb", "1d", 0, 0, 0.5], ["Sb", "2g", 0, 0.5, 0.8688]], "relaxed_in": "r²SCAN", "before_relaxation": {"source": "a calculated one from the Alexandria database", "space_group": "P-4m2", "cell": {"a": 4.753, "c": 10.927}, "sites": [["Li", "1a", 0, 0, 0], ["Ba", "2g", 0, 0.5, 0.242], ["Cu", "1b", 0.5, 0.5, 0], ["Cu", "2g", 0, 0.5, 0.6262], ["Sb", "1c", 0.5, 0.5, 0.5], ["Sb", "1d", 0, 0, 0.5], ["Sb", "2g", 0, 0.5, 0.8696]]}}, "notes_on_the_results": {"notes": ["The relaxed crystal is itself among the listed phases, one from Alexandria.", "No lower state came from starting with parallel spins."]}, "run_times": {"relaxation_and_ground_state": ["The learned potential PET-MAD, first guess at the structure, which DFT may not use (10 atoms): 11 s on 4 vCPUs (Intel Xeon).", "r²SCAN single point, 5 runs (10 atoms): from 19 s (128 k-points, light settings) to 35 s (128 k-points, spin-polarised, light settings) on 4 vCPUs (Intel Xeon), summing to 2.4 min.", "r²SCAN relaxation (10 atoms, 192 k-points, 5 steps): 19 s on 16 vCPUs (AMD EPYC).", "r²SCAN single point with band energies (10 atoms, 196 k-points, bands at 93 k-points): 16 s on 16 vCPUs (Intel Xeon).", "r²SCAN single point with density of states (10 atoms, 72 k-points, 576-point k-mesh for the density of states): 49 s on 4 vCPUs (Intel Xeon).", "r²SCAN+SOC single point with density of states (10 atoms, 72 k-points, 576-point k-mesh for the density of states): 27 s on 16 vCPUs (AMD EPYC).", "Together these used 30 vCPU-minutes."]}}